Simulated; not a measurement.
{"formula": "Au2SnTe3", "space_group": "P-3m1", "property": "Bader charges", "method": {"name": "r²SCAN+rVV10, with Bader's analysis of the density", "program": "our DFT code", "known_error": "In our tests on over 100 crystals, our DFT code's and VASP's mean charges of an element differed by 0.01 e in the median, and by about 0.3 e at most, in perchlorates, where our DFT code's match a calculation with all the electrons."}, "notes": ["Sites are numbered by element in the order of the structure's list, and are given only where an element's atoms differ by 0.05 e or more.", "A Bader charge is not an oxidation state: in a salt it's usually smaller, and in an alloy it also counts how the atoms share the space.", "Our own script averages the atoms' charges, and gives any maximum of the density on a bond between two like atoms of a non-metal or metalloid to those atoms.", "Electrons between the atoms, as in an electride, count as an atom's unless the density has a maximum there.", "The values leave out spin–orbit coupling."], "structure": {"cell": {"a": 8.308, "c": 5.175}, "sites": [["Au", "1a", 0, 0, 0], ["Au", "3e", 0.5, 0, 0], ["Sn", "2d", "1/3", "2/3", 0.32], ["Te", "6i", 0.1727, 0.8273, 0.712]], "relaxed_in": "r²SCAN+rVV10", "starting_structure": "a calculated one from the Alexandria database"}, "values": {"mean_charges_e": {"Au": -0.36, "Sn": 0.68, "Te": 0.02}, "charges_of_unlike_sites_e": {"Au1": -0.19, "Au2": -0.42}, "mean_basin_volumes_Å3": {"Au": 23.4, "Sn": 22.9, "Te": 28.3}}, "ground_state": {"method": "r²SCAN+rVV10", "program": "our DFT code", "energy_above_hull_meV_per_atom": 53, "magnetic_order": "none"}, "run_times": {"this_property": ["Our DFT code, r²SCAN+rVV10 single point with Bader charges (12 atoms, 288 k-points): 25 s on 16 vCPUs (Intel Xeon)."]}}